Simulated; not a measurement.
{"formula": "Ag2InBS4", "space_group": "I-4", "property": "point defect", "of": {"defect": "Sr on Ag's site", "site": ["Ag", "2c", 0, 0.5, 0.25]}, "method": {"name": "r²SCAN supercell at one k-point, searched from several starting structures in PBEsol, corrected for its size, and set against HSE06's band edges", "program": "VASP 6.6.1, with our DFT code for the band edges and the permittivity, and pydefect 0.10.1 for the correction"}, "notes": ["Charges from +1 to −1 were calculated, in a supercell of 48 atoms whose images lie 10.3 Å apart. There, at one mean-value k-point, away from Γ, VASP relaxed twelve defect structures with PBEsol, and then, with r²SCAN, the best at each charge that the defect held. A relaxation stops, often at its first step in the second functional, once it is predicted to gain under 4 meV more in the first or 8 meV in the second, and that gain is counted. One that runs out of steps may have up to 50 meV left. The size correction (after Kumagai and Oba) uses a static permittivity of 9.6 to 10.1 by axis. Of two sites it is on the one that is lowest at a charge of +1, by 0.67 eV in PBEsol. Its other charges were started only there, and on another site its levels may differ.", "Only the nearest neighbours are listed, so longer bonds may be left out.", "The remaining notes are on the crystal's structure and ground state.", "r²SCAN puts Cu's and Ag's filled d levels too high, so such a compound's gap is typically 0.6 to 1.1 eV too narrow, and can close."], "caution": "Some of these results are doubtful; see the notes after them.", "structure": {"cell": {"a": 5.657, "c": 10.108}, "sites": [["Ag", "2a", 0, 0, 0], ["Ag", "2c", 0, 0.5, 0.25], ["In", "2b", 0, 0, 0.5], ["B", "2d", 0, 0.5, 0.75], ["S", "8g", 0.1993, 0.2954, 0.6437]], "relaxed_in": "r²SCAN", "starting_structure": "a calculated one, made by putting other elements into a structure from the Materials Project or the Crystallography Open Database and relaxing it with the learned potential PET-OMat"}, "values": {"stable_charges": null, "transition_levels": null, "formation_energy_with_fermi_level_at_valence_band_top_eV": null, "formation_energy_with_fermi_level_in_mid_gap_eV": null}, "ground_state": {"method": "r²SCAN", "program": "our DFT code", "energy_above_hull_meV_per_atom": 23, "magnetic_order": "none"}, "notes_on_the_results": {"notes": ["The band edges are HSE06's, by our DFT code, 2.1 eV apart. Aligned by the mean electrostatic potential, HSE06's valence-band top lies 0.50 eV below r²SCAN's, and its conduction-band bottom 0.19 eV above r²SCAN's, whose gap is 1.46 eV with the supercell's settings. Unless it is said below, a deep level stays put while those edges move, so its depth changes by that edge's shift.", "The defect's levels aren't settled, since at a charge of −1 the whole cell rearranged. Started from the same rearrangement, the perfect supercell gains nothing that matters in PBEsol, so the rearrangement is the defect's own, and reaches too far for this cell.", "The study goes on without counting those runs of the defect, so none of the numbers below is settled. That leaves no calculated state at a charge of −1, though one there may be stable. It may lie far lower, so any formation energy below may be far too high, and any charge beyond those that were calculated is a guess. As the Fermi level rises through the gap, the defect's charge goes from +1 to 0. (+1/0) lies 2.10 eV above the valence-band top and 0.05 eV below the conduction-band bottom: its electron traps itself on and around one In (one with 4 S neighbours). That comes from the closed shell's own orbital, counted from the band edge, which avoids the self-interaction that spreads such a carrier. This level moves with that edge, so HSE06's shift is no part of its depth. In our tests an electron that spreads this far over its neighbours came out up to 1 eV deeper than in HSE06, where that charge often wasn't stable.", "At a charge of +1, it has 4 S at 2.82 to 2.86 Å, where Ag had 4 S at 2.62 Å, and lies 0.3 Å off the site. At a charge of 0 the defect has the trapped electron. 29% of its orbital is on one In, with 34% in all on three S nearby. The In's 4 bonds to S, of 2.47 to 2.51 Å, lengthen by between 0.06 and 0.28 Å. The In moves 0.53 Å relative to those neighbours.", "Formation energy, not settled: 1.45 eV with the Fermi level in mid-gap (0.38 eV at the valence-band top and 2.48 eV at the conduction-band bottom), under the conditions of growth that favour the defect most, with chemical potentials, counted from the elements at 0 K, of −4.73 eV for Sr and 0.00 eV for Ag, in equilibrium with elemental Ag, solid AgBS₂ (structure by analogy) and solid SrB₂S₄ from the Materials Project. These energies put the crystal 23 meV per atom above its competing phases of other formulas, which is within the functional's error, so it is taken as level with them, which narrows the chemical potentials' range or fixes them.", "At a charge of −1 at least one starting structure didn't settle, or rearranged the whole cell, and is left out.", "These further numbers aren't settled. A state at a charge of −1 isn't counted, since the whole cell rearranged. If it is counted, then by r²SCAN's own states, at +1, 0 and −1, without the trapped one, (+1/−1) lies 0.25 eV below the conduction-band bottom. The distortion that traps the electron costs 0.78 eV, so that its light would peak at 1.32 eV."], "on_the_method": {"known_error": "Twenty donors' levels were 0.15 eV from measured ones on average, but the seven deeper than 0.1 eV were 0.4 off and the worst 1.4; formation energies were 0.5 eV off for Schottky and Frenkel pairs, nearly all in halides, and a like calculation of neutral oxygen vacancies was 0.8 eV off."}}, "run_times": {"this_property": ["Our DFT code, r²SCAN single point (8 atoms, 4×4×4 k-mesh): 4 s on 4 vCPUs (AMD EPYC 9R45).", "Our DFT code, HSE06 single point with band energies (8 atoms, 5×5×5 k-mesh, bands at 2 k-points): 61 s on 16 vCPUs (AMD EPYC).", "Our DFT code, r²SCAN single point with band energies (8 atoms, 5×5×5 k-mesh, bands at 4 k-points): 8 s on 4 vCPUs (AMD EPYC).", "Our DFT code, r²SCAN DFPT Γ-point phonons, permittivity and Born charges with their ground state (8 atoms, 5×5×5 k-mesh, further k-points of its own for the field's response): 37 s on 16 vCPUs (AMD EPYC).", "pydefect, finite-size charge corrections, 21 runs: 2 to 3 s each on 4 vCPUs, summing to 47 s.", "Its runs, timed or not, include those on the perfect crystal, and any on an element, but not those behind its hull of competing phases."]}}